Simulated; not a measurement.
{"formula": "SrCoSi", "space_group": "P4/nmm", "property": "optical response and colour of a metal", "method": {"name": "r²SCAN+rVV10", "program": "dft", "known_error": "In our tests on 21 metals, its reflectance near 633 nm missed the measured one by 4 percentage points in the median, but by 19 to 28 in copper, TiN and AuAl₂, and in an earlier test by 38 in VN."}, "notes": ["The spectrum is that of independent particles, without local fields or spin–orbit coupling. The free electrons' damping isn't calculated, but taken as 0.1 eV. The transitions between bands are smeared by 0.1 eV, and their lifetimes, which would smooth peaks and dips, are left out.", "A reflectance is a flat surface's at normal incidence, and the colour is that of its mirror reflection in daylight. They and ε are means over polarisations. The film is free-standing and has that mean ε, and the sunlight is AM1.5G. The sphere is far smaller than the wavelength, and a value for a range is a mean over photon energy. The dip is the lowest clear local minimum from 390 to 750 nm, and its place is only rough.", "Local fields would change ε most for light polarised perpendicular to its layers.", "The lowest plasmon is taken as the first energy at which ε₁ rises through zero with an ε₂ under 2, or under 5 if that zero is sharp. The strongest peak of energy loss can lie far higher. Over 8 eV ε₁ often grazes zero, so the plasmon can be many eV wide, and another zero could have counted. Its energy hasn't been tested against measurement."], "structure": {"origin_choice": 2, "cell": {"a": 3.88, "c": 8.962}, "sites": [["Sr", "2c", 0.25, 0.25, 0.3017], ["Co", "2a", 0.75, 0.25, 0], ["Si", "2c", 0.25, 0.25, 0.8749]], "relaxed_in": "r²SCAN+rVV10", "starting_structure": "a calculated one, made by putting other elements into a structure from the Materials Project or the Crystallography Open Database and relaxing it with the learned potential PET-OMat"}, "values": {"unscreened_plasma_energy_of_free_electrons_eV": 3.32, "least_unscreened_plasma_energy_over_polarisations_eV": 3.18, "polarisation_of_plasmon_and_onset": "along c", "lowest_plasmon_eV": 12.78, "interband_onset_eV": null, "reflectance_percent": {"450 nm": 30, "550 nm": 41, "633 nm": 46, "650 nm": 48}, "permittivity_at_633_nm": {"ε1": -1.8, "ε2": 9.5}, "dip_in_reflectance": {"wavelength_nm": 430, "reflectance_percent": 28}, "interband_ε2": {"0.5 eV": 17, "0.75 eV": 23, "1 eV": 26, "1.25 eV": 18, "1.5 eV": 15, "2 eV": 9.2, "3 eV": 8.7, "5 eV": 3.4}, "plasmonic_quality_−ε1/ε2_at_633_nm": 0.19, "colour_CIELAB": {"L*": 69, "a*": 1, "b*": 13, "C*": 13}, "sunlight_absorbed_by_an_opaque_piece_percent": 51, "daylight_through_a_10_nm_film_percent": 46, "width_of_hyperbolic_range_eV": 0.0, "absorption_of_a_small_sphere_in_water_um2_per_um3": {"400 to 700 nm": 25, "700 to 1350 nm": 9.2}, "mean_interband_ε2_from_800_to_2500_nm": 21}, "ground_state": {"method": "r²SCAN+rVV10", "program": "dft", "energy_above_hull_meV_per_atom": 0, "magnetic_order": "none"}, "notes_on_the_results": {"notes": ["The free electrons' plasma energy is 3.32 eV (3.2 across c and 3.6 along c). The plasmon is given for light polarised along c, where the crystal conducts best. That polarisation's ε₁ first rises through zero at 2.32 eV, but with an ε₂ of 4.0 that is too damped to count as a plasmon. With such a loss a zero counts only if its width is under a fifth of its energy, and this one's width is 1.87 eV. The lowest zero that is sharp, or has little loss, is the plasmon at 12.78 eV. By axis, the lowest plasmons are: 4.99 eV (a zero at 0.60 eV is too damped) across c and none under 8 eV (a zero at 2.32 eV is too damped) along c.", "Up to 8 eV, the mean ε₂ of the transitions between bands has local peaks of 29 at 0.9 eV, 9.2 at 3.1 eV and 4.7 at 5.9 eV. For light polarised along c, the ε₂ of the transitions between bands is already over 1 at 0.3 eV, the lowest energy that is looked at, so no onset is given. A clear window, in which it stays under 1 just above the plasmon, is looked for only where the plasmon lies under 5 eV.", "At 633 nm, depending on the polarisation, it reflects 49% across c and 39% along c, a contrast of 10 points.", "Between 0.5 and 5 eV, a small sphere of it in water absorbs with its most prominent peak at 4.77 eV, where its cross-section for each volume is 98 μm² per μm³ and ε is −1.6 + 2.8i for the polarisation that absorbs most. The sphere's plasmon needs ε₁ near −3.5 and a small ε₂.", "From 3.07 eV to 4.79 eV, ε₁ is negative for one polarisation and positive for another, and that is the widest of several such stretches. But to count as hyperbolic it has to be larger in size than ε₂ in both, and no such range is 0.05 eV wide. Within that stretch it comes nearest at 4.12 eV, where ε is −2.1 + 4.9i across c and 3.9 + 6.0i along c."]}, "run_times": {"this_property": ["r²SCAN+rVV10 single point with independent-particle optics (6 atoms, 432 k-points, 59 empty bands, k·p interpolation between the k-points): 4.8 min on 4 vCPUs (AMD EPYC)."]}}